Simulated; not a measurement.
{"formula": "Yb2Cu4As3", "space_group": "P-62m", "property": "Bader charges", "method": {"name": "r²SCAN, with Bader's analysis of the density", "program": "our DFT code", "known_error": "In our tests on over 100 crystals, our DFT code's and VASP's mean charges of an element differed by 0.01 e in the median, and by about 0.3 e at most, in perchlorates, where our DFT code's match a calculation with all the electrons."}, "notes": ["Sites are numbered by element in the order of the structure's list, and are given only where an element's atoms differ by 0.05 e or more.", "A Bader charge is not an oxidation state: in a salt it's usually smaller, and in an alloy it also counts how the atoms share the space.", "Our own script averages the atoms' charges, and gives any maximum of the density on a bond between two like atoms of a non-metal or metalloid to those atoms.", "Electrons between the atoms, as in an electride, count as an atom's unless the density has a maximum there.", "The values leave out spin–orbit coupling.", "The remaining notes are on the crystal's structure and ground state.", "r²SCAN binds trivalent Yb too weakly, by about 0.6 eV for each Yb atom beyond its usual error, and divalent YbCl₂ by 0.4, in our tests against measurement. It also puts Yb's filled 4f levels too high, which narrows the gap of a compound of divalent Yb or closes it."], "caution": "The crystal's structure or ground state is in some doubt; see the notes after the results.", "values": {"mean_charges_e": {"Yb": 1.45, "Cu": 0.06, "As": -1.05}, "charges_of_unlike_sites_e": {"Yb1": 1.48, "Yb2": 1.4, "Yb3": 1.48, "Cu1": -0.23, "Cu2": 0.04, "Cu3": 0.09, "Cu4": 0.09, "As1": -0.99, "As2": -1.01, "As3": -1.1}, "mean_basin_volumes_Å3": {"Yb": 15.5, "Cu": 13.7, "As": 21.9}}, "structure": {"cell": {"a": 13.221, "c": 4.006}, "sites": [["Yb", "2c", "1/3", "2/3", 0], ["Yb", "3f", 0.4351, 0, 0], ["Yb", "3g", 0.8158, 0, 0.5], ["Cu", "1a", 0, 0, 0], ["Cu", "3g", 0.2761, 0, 0.5], ["Cu", "6j", 0.1842, 0.3747, 0], ["Cu", "6k", 0.121, 0.6459, 0.5], ["As", "3f", 0.1768, 0, 0], ["As", "3f", 0.6452, 0, 0], ["As", "6k", 0.1734, 0.4868, 0.5]], "relaxed_in": "r²SCAN", "starting_structure": "a measured one from the Crystallography Open Database"}, "ground_state": {"method": "r²SCAN", "program": "our DFT code", "energy_above_hull_meV_per_atom": 11, "magnetic_order": "none"}, "notes_on_the_results": {"notes": ["The remaining notes are on the crystal's structure and ground state.", "Spin–orbit coupling takes the ground state's density of states at the Fermi level from 0.45 to 1.40 per eV per atom. So large a change may come from a sharp peak, and is then unreliable."]}, "run_times": {"this_property": ["Our DFT code, r²SCAN single point with Bader charges (36 atoms, 192 k-points): 5.6 min on 16 vCPUs (Intel Xeon)."]}}